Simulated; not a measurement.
{"formula": "Hf3Pd", "space_group": "Cmcm", "property": "electric field gradients and quadrupole couplings", "method": {"name": "r²SCAN", "program": "our DFT code", "known_error": "In our tests on 74 crystals, 83 quadrupole couplings of various elements lay typically 10% from the measured ones, and within 25% four times in five, though small ones can be far off."}, "notes": ["The gradients are for atoms at rest. Vzz is the tensor's principal value of largest size. A coupling is the size of eQVzz/h, for the isotope's tabulated quadrupole moment Q (Stone, IAEA, INDC(NDS)-0833, 2021). A site's number counts its element's sites in the structure's order.", "Spin–orbit coupling is left out, which can move the gradients at and beside Hf. In our tests it moved some heavy elements' by next to nothing, and Bi's in Bi₂Se₃ by over half.", "The gradient at Pd is what is left of large parts that cancel. In our repeats of gradients over 0.3 × 10²¹ V/m² that passed our other checks, our DFT code's and VASP's sizes differed by over a quarter at 3 of 36 sites of Pd and 12 of 55 of Pt."], "caution": "Some of these results are doubtful; see the notes after them.", "structure": {"cell": {"a": 3.228, "b": 11.064, "c": 9.167}, "sites": [["Hf", "4c", 0, 0.0647, 0.25], ["Hf", "8f", 0, 0.3704, 0.0451], ["Pd", "4c", 0, 0.7704, 0.25]], "relaxed_in": "r²SCAN", "starting_structure": "a guess, made by putting other elements into a known structure and scaling its cell"}, "values": {"sites": {"Hf1": {"Vzz_1e21_V_per_m2": -4.9, "asymmetry": 0.85, "Vzz_axis": "along a", "isotope": "177Hf", "quadrupole_coupling_size_MHz": 399, "highest_NQR_line_MHz": 79.0}, "Hf2": {"Vzz_1e21_V_per_m2": 5.86, "asymmetry": 0.97, "Vzz_axis": "along a", "isotope": "177Hf", "quadrupole_coupling_size_MHz": 478, "highest_NQR_line_MHz": 92.0}, "Pd": {"Vzz_1e21_V_per_m2": 13.5, "asymmetry": 0.26, "isotope": "105Pd", "quadrupole_coupling_size_MHz": 215, "highest_NQR_line_MHz": 63.8}}}, "ground_state": {"method": "r²SCAN", "program": "our DFT code", "energy_above_hull_meV_per_atom": 59, "magnetic_order": "none"}, "notes_on_the_results": {"notes": ["At Pd, a coarser mesh of k-points may change the gradient by up to a quarter, or by 0.04 × 10²¹ V/m² where it is small.", "Where the asymmetry is near 1, Vzz's sign and axis say little.", "The remaining notes are on the crystal's structure and ground state.", "Another structure of this formula, one from Alexandria in space group P4/mmm, lies 17 meV per atom below the crystal."]}, "run_times": {"this_property": ["Our DFT code, r²SCAN single point with electric field gradients, 2 runs (8 atoms): 22 s (1,176 k-points) and 58 s (2,520 k-points) on 16 vCPUs (Intel Xeon)."]}}